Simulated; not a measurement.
{"formula": "CsKWS4", "space_group": "P2_1/m", "property": "Bader charges", "method": {"name": "r²SCAN+rVV10, with Bader's analysis of the density", "program": "our DFT code", "known_error": "In our tests on over 100 crystals, our DFT code's and VASP's mean charges of an element differed by 0.01 e in the median, and by about 0.3 e at most, in perchlorates, where our DFT code's match a calculation with all the electrons."}, "notes": ["Sites are numbered by element in the order of the structure's list, and are given only where an element's atoms differ by 0.05 e or more.", "A Bader charge is not an oxidation state: in a salt it's usually smaller, and in an alloy it also counts how the atoms share the space.", "Our own script averages the atoms' charges, and gives any maximum of the density on a bond between two like atoms of a non-metal or metalloid to those atoms.", "The values leave out spin–orbit coupling.", "The remaining notes are on the crystal's structure and ground state.", "The gap in r²SCAN+rVV10 is typically 20 to 30% too narrow, by our tests."], "values": {"mean_charges_e": {"Cs": 0.84, "K": 0.84, "W": 1.82, "S": -0.87}, "charges_of_unlike_sites_e": {"S1": -0.93, "S2": -0.87, "S3": -0.84}, "mean_basin_volumes_Å3": {"Cs": 36.9, "K": 21.2, "W": 15.1, "S": 34.7}}, "structure": {"cell": {"a": 6.488, "b": 6.996, "c": 9.776, "beta": 107.14}, "sites": [["Cs", "2e", 0.2289, 0.25, 0.1079], ["K", "2e", 0.8065, 0.25, 0.5075], ["W", "2e", 0.3827, 0.25, 0.7179], ["S", "2e", 0.3022, 0.25, 0.482], ["S", "2e", 0.733, 0.25, 0.8159], ["S", "4f", 0.2426, -0.0032, 0.7867]], "relaxed_in": "r²SCAN+rVV10", "starting_structure": "a calculated one from the Alexandria database"}, "ground_state": {"method": "r²SCAN+rVV10", "program": "our DFT code", "energy_above_hull_meV_per_atom": 0, "magnetic_order": "none"}, "run_times": {"this_property": ["Our DFT code, r²SCAN+rVV10 single point with Bader charges (14 atoms, 90 k-points): 10 s on 16 vCPUs (AMD EPYC)."]}}